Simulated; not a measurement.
{"formula": "Mo6SbS8", "space_group": "R-3", "property": "dilute substitutional solute", "of": {"solute": "Ga"}, "method": {"name": "r²SCAN supercell, relaxed in a fixed cell and corrected for its strain", "program": "dft", "known_error": "In pure non-magnetic metals, plain r²SCAN missed 22 measured heats of solution by 0.13 eV on average and up to 0.5, 32 changes of volume by 0.6 Å³ and up to 3.8, with transition metals' the worst, and 18 bindings with a vacancy by 0.07 eV and up to 0.2, and all three heats at saturation were 0.3 to 0.7 eV too high; no compound was checked."}, "notes": ["One atom of Ga took the place of one of Sb or S or Mo in a supercell of 60 atoms that repeats every 11.2 Å, and the atoms were relaxed in the fixed cell. Each of four unlike sites was calculated.", "An element's sites are numbered in the order in which the structure lists them.", "The values leave out spin–orbit coupling."], "structure": {"cell": {"a": 9.249, "c": 11.221}, "sites": [["Mo", "18f", 0.0159, 0.1738, 0.4011], ["Sb", "3a", 0, 0, 0], ["S", "6c", 0, 0, 0.2374], ["S", "18f", 0.0053, 0.3804, 0.2528]], "relaxed_in": "r²SCAN", "starting_structure": "a calculated one from the Materials Project"}, "values": {"heat_of_solution_from_its_element_eV": null, "heat_of_solution_at_saturation_eV": null, "change_of_volume_Å3_per_solute_atom": null}, "ground_state": {"method": "r²SCAN", "program": "dft", "energy_above_hull_meV_per_atom": 88, "magnetic_order": "none"}, "notes_on_the_results": {"notes": ["With the Ga on Sb, a check fails. The crystal itself has a lower form, into which the defect lets it relax. With the atom put back, the supercell of 60 atoms relaxes to 3 meV per atom under the crystal, or 0.20 eV in all. There Sb has moved furthest, by 0.44 Å, and to within 0.1 Å the space group is P1. In a metal, so small a gain may come from the sampling of k-points. So the numbers below are only as calculated, and none counts as a value.", "Its heat of solution on Sb is −0.53 eV, counted from α-Ga (space group Cmce), so dissolving it gives off heat. By these energies the host lies above a mixture of other phases, and so can't grow in equilibrium. The conditions that those would set stand in for its growth, with a chemical potential, counted from the element at 0 K, of −0.11 eV for Sb. The heat would be 0.81 eV on S1, 1.04 eV on S2 and 1.92 eV on Mo. At saturation the heat on Sb is 0.22 eV, with chemical potentials, counted from the elements at 0 K, of −0.75 eV for Ga and −0.11 eV for Sb, in equilibrium with elemental Mo, solid MoS₂ from the Materials Project, solid Mo₂SbS₂ from the Materials Project and solid Mo₃Ga from the Materials Project. The higher the heat at saturation, the less dissolves. The host lies 88 meV per atom above its competing phases of other formulas, and is taken as level with them for the chemical potentials, which is a convention: setting them by the host and some of those phases could move a heat by many times that much.", "With the Ga on Sb, relaxing moves the nearest atoms: 8 S by between 0.03 Å inwards and 0.07 Å outwards. The Ga ends 0.64 Å off the site, and as nearest neighbours has 4 S at 2.59 to 2.73 Å. By the cell's stress and the host's bulk modulus, each atom of Ga would shrink the crystal by 0.9 Å³, or 5% of a mean atom's volume. One Sb lies 6.5 Å away, about as far as the supercell reaches, yet its bond to one S, which is 6.4 Å from the defect, goes from 3.07 to 3.21 Å. So the distortion may be that of the defect and its copies together, and a lone one's may differ. The solute is set against the supercell relaxed without it, which lies 0.20 eV under the undistorted crystal. This state has no moments, and no run started with one on the solute.", "On Mo the Ga would change the volume by +1.4 Å³, and has 5 S at 2.31 to 2.80 Å and 4 Mo at 2.82 to 3.07 Å.", "With the Ga on S1 or S2, a check fails. The crystal itself has a lower form, into which the defect lets it relax. With the atom put back, the supercell of 60 atoms relaxes to 3 meV per atom under the crystal, or 0.20 eV in all. There Sb has moved furthest, by 0.44 Å, and to within 0.1 Å the space group is P1. In a metal, so small a gain may come from the sampling of k-points. That bears only on a much dearer site's figure.", "No site between the atoms was calculated. Each cell was relaxed again after the Ga had been pushed 0.3 Å off its place, so that no symmetry could hold it. That lowered the cell's energy by 0.25 eV for the lone Ga on Sb and 0.78 eV for the lone Ga on S1, and the results above are for those forms. A lower form may still have been missed. Zero-point motion and the entropy of vibrations are left out."]}, "run_times": {"this_property": ["Choice of a supercell: 2 s on 16 vCPUs (AMD EPYC).", "r²SCAN single point, 20 runs: from 10 s (15 atoms, 500 k-points) to 5.9 min (60 atoms, 5×5×5 k-mesh) on 16 vCPUs, summing to 54 min.", "r²SCAN relaxation in a fixed cell, 14 runs (60 atoms, 3×3×3 k-mesh): from 33 s (5 steps) to 5.5 min (11 steps) on 16 vCPUs (Intel Xeon), summing to 38 min.", "Together these used 25 vCPU-hours.", "Its runs, timed or not, include those on the perfect crystal, but not any shared ones behind its elements' energies and its competing phases."]}}